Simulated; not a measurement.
{"material": "amorphous Sc₂O₃ on monolayer WSe₂", "family": "amorphous insulators on monolayer channels", "design": {"channel": "WSe2", "host": "Sc", "guest": null, "share": 0.3, "nitrogen": 0}, "what": "one periodic stack of partly crystallised Sc₂O₃ and monolayer WSe₂, with two interfaces", "formula": "Sc50W12H8O79Se24", "method": "A stack is periodic, with one perfect trigonal prismatic sheet of 12 formula units between the two faces of a film of the insulator. The film was melted and quenched alone by the learned potential PET-MAD, with every mass set to 25 u, and four hydrogens on each face, which extra anions balance (two H₂O in an oxide). Restraints kept it within 21 Å, the anions apart, and each hydrogen on an anion near its face. That potential, with D3's dispersion, laid the sheet on the film and set the stack's height. Then r²SCAN+rVV10 relaxed its atoms for up to about eight steps at Γ, and r²SCAN at one other k-point lined up the sheet and the film's middle by the potentials at their atoms. The insulator's edges are medians over 6 cells of the glass alone, which PET-MAD quenched and r²SCAN relaxed. They are from PBE0 with 1/ε∞ of exact exchange, in one snapshot of PET-MAD's zero-point and 300 K vibrations. The sheet is cut from the 2H crystal, as r²SCAN+rVV10 relaxes that. Its edges are the free sheet's in HSE06, each moved as spin–orbit coupling moves r²SCAN's. The code is our DFT code, but for the crystal, the spin–orbit shifts and the glass's ε∞, which are VASP's.", "check_against_measurements": {"summary": "This method failed its check, against 20 barriers for holes by photoemission on MoS₂ and WS₂ of one or more layers. A change of insulator was 1.31 eV off (root mean square), where 0.5 was allowed and predicting no change gives 1.28. The values were 1.0 eV off, and the worst, one each of TiO₂ and ZnO, 2.5 eV. Three changes of channel on silica were 0.95 eV off, against 0.57. Six conduction edges by internal photoemission were from 0.4 eV too low to 1.4 eV too high. These figures are from before hydrogen was tethered to the anions in the melt. The channel's gap, which the barrier for electrons subtracts, is unchecked, as are the density, the permittivity and the bonds.", "properties": {}}, "caveats": ["The barriers rest on the dipoles of the film's faces, which the potential and the assumed amount of hydrogen set, and the standard errors leave that out. The potential feels no long-range field, and nothing keeps a film unpolarised. So a stack's barriers are for the film's middle, between faces whose own can differ by 2 eV. An insulator that is grown on a sheet may meet it quite differently, and its screening of the sheet's gap isn't included.", "A stack has a gap if r²SCAN gives it over 0.3 eV at its one k-point. The others are averaged in, and the mean is unsound if they are the majority.", "By our own rule, a cell is partly crystallised if its cations' strongest Bragg peak is over half a perfect crystal's. Glassy ones have 0.15 to 0.4 of it, and some lie between.", "The hybrid's gaps of these glasses can miss those of real films by about 2 eV either way. Silica's is 9.9 eV against a measured 8.9 (Afanas'ev and Stesmans, 2000).", "The quick quench leaves defects in some films, such as molecules of water, or silicon with under four anions."], "this_stack": {"electron_barrier_ev": 1.888, "hole_barrier_ev": 2.127, "r2scan_gap_at_one_k_point_ev": 2.282}, "mean_of_all_stacks": {"electron_barrier_ev": 1.898, "hole_barrier_ev": 2.117, "percent_with_a_gap": 100.0}, "partly_crystallised": true, "strongest_bragg_peak_of_the_cations": 0.606, "closest_pair_across_without_hydrogen": {"atoms": "Se–O", "angstrom": 3.11}, "hydrogens_on_no_anion": 0, "quench_ps": 15.0, "structure_from_learned_potential": {"lattice_angstrom": [[11.424, 0.0, 0.0], [-5.712, 9.894, 0.0], [0.0, 0.0, 23.242]], "sites_fractional": [["W", 0.1404, 0.631, 0.071], ["Se", 0.8081, 0.2968, 0.9982], ["Se", 0.8061, 0.2971, 0.1419], ["W", 0.3058, 0.9623, 0.0706], ["Se", 0.9752, 0.6322, 0.9989], ["Se", 0.9726, 0.6287, 0.1423], ["W", 0.1403, 0.1301, 0.0718], ["Se", 0.8078, 0.7979, 0.9998], ["Se", 0.8076, 0.7965, 0.1436], ["W", 0.3059, 0.4617, 0.0719], ["Se", 0.9723, 0.1292, 0.001], ["Se", 0.9738, 0.1312, 0.1434], ["W", 0.4737, 0.7983, 0.0721], ["Se", 0.1407, 0.4634, 0.9998], ["Se", 0.1394, 0.4632, 0.1419], ["W", 0.4726, 0.2961, 0.0693], ["Se", 0.1395, 0.9639, 0.9998], ["Se", 0.141, 0.9634, 0.1432], ["W", 0.6423, 0.6306, 0.0714], ["Se", 0.3048, 0.2961, 0.9994], ["Se", 0.3085, 0.2962, 0.143], ["W", 0.8063, 0.9631, 0.0721], ["Se", 0.4732, 0.6298, 0.0025], ["Se", 0.4743, 0.6298, 0.143], ["W", 0.6415, 0.1303, 0.07], ["Se", 0.3079, 0.7967, 0.9994], ["Se", 0.3059, 0.7972, 0.1432], ["W", 0.8082, 0.4634, 0.0696], ["Se", 0.473, 0.129, 0.9983], ["Se", 0.4738, 0.1298, 0.1402], ["W", 0.974, 0.797, 0.0716], ["Se", 0.6408, 0.4648, 0.9984], ["Se", 0.6397, 0.4598, 0.14], ["W", 0.9726, 0.2967, 0.0712], ["Se", 0.6405, 0.9618, 0.9996], ["Se", 0.6405, 0.9654, 0.1431], ["Sc", 0.3492, 0.226, 0.3332], ["Sc", 0.1938, 0.7795, 0.514], ["Sc", 0.0025, 0.4576, 0.4665], ["O", 0.668, 0.2358, 0.7534], ["O", 0.6647, 0.272, 0.3851], ["Sc", 0.9586, 0.4865, 0.7867], ["O", 0.2338, 0.7661, 0.32], ["O", 0.1113, 0.0173, 0.7872], ["O", 0.6847, 0.5545, 0.2599], ["O", 0.6201, 0.2445, 0.5871], ["O", 0.0547, 0.8442, 0.5012], ["Sc", 0.2733, 0.1775, 0.8325], ["Sc", 0.8355, 0.2549, 0.36], ["O", 0.3143, 0.9016, 0.4519], ["Sc", 0.0813, 0.9917, 0.5708], ["Sc", 0.8045, 0.7105, 0.3142], ["Sc", 0.5425, 0.5371, 0.7074], ["Sc", 0.4372, 0.6698, 0.6027], ["Sc", 0.4474, 0.4922, 0.8339], ["O", 0.6124, 0.6182, 0.5788], ["O", 0.7921, 0.5029, 0.6058], ["O", 0.3999, 0.1881, 0.7677], ["O", 0.7601, 0.157, 0.6665], ["O", 0.7793, 0.4164, 0.8442], ["Sc", 0.5728, 0.9683, 0.6647], ["Sc", 0.5864, 0.322, 0.8053], ["O", 0.47, 0.7178, 0.5159], ["O", 0.7694, 0.6422, 0.4686], ["O", 0.9129, 0.7763, 0.5923], ["O", 0.2806, 0.091, 0.5218], ["O", 0.1854, 0.9949, 0.6428], ["Sc", 0.6054, 0.6536, 0.495], ["O", 0.0032, 0.0428, 0.4554], ["Sc", 0.32, 0.7632, 0.3975], ["O", 0.0926, 0.1389, 0.8799], ["O", 0.006, 0.469, 0.3797], ["O", 0.8063, 0.5606, 0.3575], ["O", 0.3306, 0.8792, 0.5725], ["O", 0.0898, 0.1827, 0.5649], ["O", 0.8644, 0.8995, 0.3582], ["O", 0.135, 0.3717, 0.4599], ["Sc", 0.6787, 0.8858, 0.3745], ["Sc", 0.7765, 0.1338, 0.7631], ["O", 0.4792, 0.6426, 0.7675], ["O", 0.0004, 0.2242, 0.3472], ["Sc", 0.584, 0.4082, 0.5825], ["O", 0.5299, 0.3958, 0.366], ["O", 0.3019, 0.3807, 0.3221], ["O", 0.0666, 0.3442, 0.6586], ["Sc", 0.7094, 0.3168, 0.6744], ["Sc", 0.914, 0.1659, 0.6169], ["Sc", 0.9838, 0.1899, 0.4922], ["Sc", 0.1103, 0.3273, 0.7487], ["O", 0.0983, 0.6666, 0.6461], ["O", 0.2711, 0.8248, 0.7468], ["Sc", 0.8797, 0.6198, 0.5342], ["Sc", 0.0533, 0.0184, 0.7038], ["Sc", 0.2378, 0.3457, 0.6209], ["O", 0.6157, 0.9298, 0.74], ["O", 0.5446, 0.3401, 0.4954], ["O", 0.9251, 0.9912, 0.6346], ["Sc", 0.2995, 0.5473, 0.4793], ["O", 0.99, 0.6722, 0.8173], ["O", 0.8622, 0.2463, 0.4487], ["Sc", 0.3539, 0.2916, 0.4904], ["O", 0.445, 0.4976, 0.457], ["O", 0.385, 0.523, 0.6635], ["O", 0.5297, 0.6866, 0.873], ["Sc", 0.2615, 0.8569, 0.6583], ["O", 0.6112, 0.5072, 0.785], ["Sc", 0.141, 0.8521, 0.7932], ["Sc", 0.973, 0.5589, 0.3126], ["Sc", 0.1557, 0.4172, 0.3502], ["O", 0.2133, 0.2213, 0.6893], ["Sc", 0.2238, 0.0077, 0.4389], ["O", 0.2479, 0.5197, 0.5695], ["Sc", 0.3289, 0.6785, 0.7377], ["O", 0.6161, 0.7033, 0.3385], ["O", 0.3817, 0.3351, 0.5763], ["O", 0.2671, 0.356, 0.8035], ["Sc", 0.6166, 0.9233, 0.5095], ["Sc", 0.9398, 0.0197, 0.8241], ["O", 0.1645, 0.0781, 0.301], ["Sc", 0.0471, 0.0846, 0.3644], ["Sc", 0.9234, 0.6582, 0.661], ["O", 0.7193, 0.848, 0.4624], ["O", 0.197, 0.6421, 0.4599], ["O", 0.796, 0.0814, 0.5408], ["O", 0.038, 0.5954, 0.5376], ["O", 0.9925, 0.806, 0.7228], ["O", 0.4864, 0.2528, 0.2668], ["Sc", 0.907, 0.845, 0.442], ["Sc", 0.5348, 0.0678, 0.4008], ["O", 0.2562, 0.9853, 0.8611], ["O", 0.5166, 0.8759, 0.4159], ["O", 0.152, 0.5274, 0.7572], ["Sc", 0.076, 0.4978, 0.6046], ["O", 0.5699, 0.0761, 0.4953], ["O", 0.3901, 0.7718, 0.6613], ["O", 0.7311, 0.6841, 0.693], ["Sc", 0.4594, 0.5277, 0.3643], ["Sc", 0.8273, 0.6679, 0.7759], ["Sc", 0.7512, 0.2451, 0.5222], ["Sc", 0.7622, 0.8012, 0.6242], ["O", 0.3621, 0.0512, 0.3629], ["Sc", 0.371, 0.1785, 0.6864], ["Sc", 0.6631, 0.384, 0.3065], ["O", 0.5467, 0.3642, 0.6724], ["O", 0.8295, 0.3757, 0.2893], ["O", 0.4461, 0.0531, 0.6555], ["O", 0.4554, 0.329, 0.8655], ["Sc", 0.6395, 0.8252, 0.8066], ["O", 0.6881, 0.0606, 0.3509], ["O", 0.7636, 0.0179, 0.834], ["O", 0.9857, 0.7414, 0.2823], ["O", 0.9429, 0.3056, 0.7894], ["O", 0.0708, 0.8846, 0.3873], ["O", 0.324, 0.5882, 0.3856], ["O", 0.1316, 0.5215, 0.2798], ["O", 0.8493, 0.5027, 0.7212], ["O", 0.2548, 0.1933, 0.4136], ["O", 0.8101, 0.8152, 0.8124], ["Sc", 0.6797, 0.4361, 0.4299], ["O", 0.9531, 0.1055, 0.7455], ["O", 0.8161, 0.4377, 0.4858], ["Sc", 0.157, 0.9009, 0.3122], ["O", 0.622, 0.8639, 0.6046], ["O", 0.9442, 0.3318, 0.5583], ["Sc", 0.4387, 0.0781, 0.5579], ["H", 0.2272, 0.6944, 0.2944], ["H", 0.473, 0.1966, 0.2336], ["H", 0.6112, 0.5469, 0.237], ["H", 0.1344, 0.4922, 0.241], ["H", 0.0912, 0.2109, 0.9006], ["H", 0.7976, 0.462, 0.8807], ["H", 0.5528, 0.7064, 0.9131], ["H", 0.3158, 0.9747, 0.887]]}, "structure_after_r2scan": {"lattice_angstrom": [[11.424, 0.0, 0.0], [-5.712, 9.894, 0.0], [0.0, 0.0, 23.242]], "sites_fractional": [["W", 0.1287, 0.5544, 0.0724], ["Se", 0.7952, 0.2203, 1.0], ["Se", 0.795, 0.2206, 0.1447], ["W", 0.2946, 0.8866, 0.0722], ["Se", 0.9622, 0.5543, 0.0004], ["Se", 0.9617, 0.5539, 0.1444], ["W", 0.1287, 0.054, 0.0725], ["Se", 0.7957, 0.7208, 0.0003], ["Se", 0.7965, 0.7217, 0.1441], ["W", 0.2948, 0.3853, 0.0726], ["Se", 0.9607, 0.0525, 0.0008], ["Se", 0.9617, 0.0536, 0.1448], ["W", 0.4614, 0.7203, 0.0726], ["Se", 0.1281, 0.3865, 0.0009], ["Se", 0.1279, 0.3862, 0.1439], ["W", 0.4614, 0.2211, 0.0719], ["Se", 0.1281, 0.8872, 0.0004], ["Se", 0.1292, 0.8877, 0.1446], ["W", 0.6298, 0.5539, 0.0724], ["Se", 0.2944, 0.2196, 0.0001], ["Se", 0.2952, 0.2199, 0.1447], ["W", 0.7952, 0.8871, 0.0726], ["Se", 0.4613, 0.5521, 0.0013], ["Se", 0.4619, 0.5531, 0.1443], ["W", 0.6293, 0.0548, 0.0724], ["Se", 0.2953, 0.7203, 0.0003], ["Se", 0.295, 0.7206, 0.1445], ["W", 0.7957, 0.3867, 0.0721], ["Se", 0.4618, 0.0539, 0.0005], ["Se", 0.4616, 0.0541, 0.1438], ["W", 0.9624, 0.721, 0.0725], ["Se", 0.6292, 0.3874, 0.0], ["Se", 0.6293, 0.3866, 0.1435], ["W", 0.9603, 0.2192, 0.0725], ["Se", 0.6289, 0.8878, 0.0011], ["Se", 0.6284, 0.8874, 0.1445], ["Sc", 0.351, 0.2408, 0.3322], ["Sc", 0.1985, 0.7983, 0.5142], ["Sc", 0.0064, 0.4763, 0.4662], ["O", 0.671, 0.2601, 0.7532], ["O", 0.6675, 0.2893, 0.3843], ["Sc", 0.9639, 0.5115, 0.7861], ["O", 0.2296, 0.7771, 0.3198], ["O", 0.1144, 0.0423, 0.7874], ["O", 0.6814, 0.5634, 0.2581], ["O", 0.6236, 0.2662, 0.5865], ["O", 0.0607, 0.8648, 0.5002], ["Sc", 0.2765, 0.2032, 0.8332], ["Sc", 0.8388, 0.2724, 0.3596], ["O", 0.3192, 0.9207, 0.4518], ["Sc", 0.0849, 0.0118, 0.5711], ["Sc", 0.8037, 0.7241, 0.3122], ["Sc", 0.5453, 0.5583, 0.7083], ["Sc", 0.4398, 0.6914, 0.6025], ["Sc", 0.4516, 0.5176, 0.8345], ["O", 0.6189, 0.6403, 0.5771], ["O", 0.7962, 0.5241, 0.6058], ["O", 0.4046, 0.2128, 0.7691], ["O", 0.7634, 0.1795, 0.6664], ["O", 0.7854, 0.4397, 0.8441], ["Sc", 0.5768, 0.9905, 0.6648], ["Sc", 0.5904, 0.3447, 0.8076], ["O", 0.474, 0.737, 0.5151], ["O", 0.7737, 0.6616, 0.4673], ["O", 0.9174, 0.7982, 0.5914], ["O", 0.2863, 0.1127, 0.5214], ["O", 0.189, 0.0159, 0.643], ["Sc", 0.6091, 0.6733, 0.4933], ["O", 0.0073, 0.0614, 0.4545], ["Sc", 0.3225, 0.7809, 0.3969], ["O", 0.0956, 0.1708, 0.8796], ["O", 0.009, 0.4872, 0.3793], ["O", 0.808, 0.5757, 0.3556], ["O", 0.3365, 0.8997, 0.5726], ["O", 0.0927, 0.2024, 0.5651], ["O", 0.8668, 0.9141, 0.3571], ["O", 0.1396, 0.3903, 0.4591], ["Sc", 0.6819, 0.903, 0.3741], ["Sc", 0.7796, 0.1579, 0.7626], ["O", 0.484, 0.666, 0.7682], ["O", 0.0029, 0.2414, 0.3471], ["Sc", 0.5864, 0.4304, 0.5817], ["O", 0.5317, 0.4115, 0.3646], ["O", 0.3023, 0.395, 0.3215], ["O", 0.0698, 0.3656, 0.658], ["Sc", 0.7125, 0.3402, 0.674], ["Sc", 0.9171, 0.1867, 0.6166], ["Sc", 0.9874, 0.2084, 0.4915], ["Sc", 0.1141, 0.3512, 0.7479], ["O", 0.102, 0.6902, 0.6449], ["O", 0.2727, 0.8469, 0.7472], ["Sc", 0.8832, 0.6396, 0.5338], ["Sc", 0.0563, 0.041, 0.7039], ["Sc", 0.241, 0.3671, 0.62], ["O", 0.6188, 0.9522, 0.7405], ["O", 0.5505, 0.3639, 0.4947], ["O", 0.9281, 0.012, 0.6348], ["Sc", 0.3038, 0.5663, 0.4788], ["O", 0.9916, 0.696, 0.8178], ["O", 0.8661, 0.2656, 0.4485], ["Sc", 0.359, 0.312, 0.4882], ["O", 0.4487, 0.5172, 0.4548], ["O", 0.3897, 0.5453, 0.6631], ["O", 0.5287, 0.71, 0.8753], ["Sc", 0.2652, 0.8783, 0.6586], ["O", 0.6152, 0.5293, 0.7857], ["Sc", 0.1433, 0.8762, 0.7941], ["Sc", 0.9761, 0.5759, 0.3116], ["Sc", 0.1582, 0.4347, 0.3501], ["O", 0.2178, 0.2436, 0.6886], ["Sc", 0.2254, 0.0241, 0.439], ["O", 0.2504, 0.5419, 0.5693], ["Sc", 0.334, 0.7029, 0.7385], ["O", 0.6192, 0.7195, 0.3382], ["O", 0.385, 0.3622, 0.573], ["O", 0.2731, 0.3806, 0.8024], ["Sc", 0.6202, 0.9427, 0.509], ["Sc", 0.9432, 0.0445, 0.824], ["O", 0.1664, 0.0932, 0.2995], ["Sc", 0.049, 0.1003, 0.3629], ["Sc", 0.9269, 0.6814, 0.661], ["O", 0.7241, 0.8686, 0.4617], ["O", 0.2012, 0.6608, 0.4596], ["O", 0.7996, 0.1018, 0.5407], ["O", 0.0411, 0.615, 0.5369], ["O", 0.9963, 0.8297, 0.7232], ["O", 0.4883, 0.2573, 0.2666], ["Sc", 0.9106, 0.8629, 0.4408], ["Sc", 0.5373, 0.0847, 0.4005], ["O", 0.2584, 0.0107, 0.8621], ["O", 0.5194, 0.8929, 0.4154], ["O", 0.156, 0.5507, 0.7561], ["Sc", 0.0779, 0.5185, 0.6046], ["O", 0.574, 0.096, 0.4946], ["O", 0.3942, 0.7941, 0.662], ["O", 0.7342, 0.7043, 0.6921], ["Sc", 0.4606, 0.5435, 0.3625], ["Sc", 0.8299, 0.6918, 0.7759], ["Sc", 0.7549, 0.2655, 0.522], ["Sc", 0.7649, 0.8215, 0.6232], ["O", 0.3628, 0.0648, 0.3616], ["Sc", 0.3751, 0.1994, 0.6876], ["Sc", 0.6647, 0.3969, 0.3053], ["O", 0.548, 0.3854, 0.6715], ["O", 0.8327, 0.3915, 0.2885], ["O", 0.4501, 0.0751, 0.6558], ["O", 0.458, 0.354, 0.8668], ["Sc", 0.642, 0.8505, 0.8084], ["O", 0.6911, 0.0781, 0.3512], ["O", 0.7676, 0.0434, 0.8344], ["O", 0.9857, 0.7573, 0.2813], ["O", 0.9464, 0.3299, 0.7885], ["O", 0.0738, 0.9028, 0.3865], ["O", 0.3269, 0.6066, 0.3844], ["O", 0.1331, 0.5354, 0.2779], ["O", 0.8536, 0.5269, 0.7209], ["O", 0.2582, 0.2091, 0.4122], ["O", 0.8119, 0.8398, 0.8116], ["Sc", 0.6849, 0.4556, 0.4283], ["O", 0.9562, 0.1293, 0.7453], ["O", 0.8198, 0.4568, 0.4852], ["Sc", 0.1585, 0.9167, 0.3115], ["O", 0.6246, 0.8849, 0.6042], ["O", 0.9489, 0.3524, 0.5573], ["Sc", 0.4428, 0.0984, 0.5575], ["H", 0.2293, 0.7106, 0.2931], ["H", 0.475, 0.1809, 0.2442], ["H", 0.6049, 0.5531, 0.2365], ["H", 0.1268, 0.4935, 0.2414], ["H", 0.0956, 0.2484, 0.8957], ["H", 0.8073, 0.4958, 0.8778], ["H", 0.5533, 0.7327, 0.915], ["H", 0.3237, 0.0035, 0.8856]]}, "definitions": "The barrier for holes is the channel's valence edge less the insulator's, and that for electrons is the insulator's conduction edge less the channel's. By our own rule, the glass's valence edge passes over one filled level for every 20 anions, which in oxides usually puts it 0.2 to 0.7 eV under the highest, and with nitrogen can put it further. Its conduction edge passes over up to as many empty levels that are spread over fewer than ten atoms.", "run_times": ["r²SCAN and HSE06 on the channel in our DFT code, 2 runs (3 to 12 atoms): 24 to 45 s each on 16 vCPUs (AMD EPYC, Intel Xeon).", "melt, quench and vibrations of the glass with PET-MAD, 6 runs (105 atoms): 959 to 2,937 s each on 4 vCPUs (AMD EPYC, Intel Xeon).", "r²SCAN relaxation of the glass in our DFT code, 6 runs (105 atoms): 75 to 466 s each on 16 vCPUs (AMD EPYC, Intel Xeon).", "levels of the glass in our DFT code, once with HSE06 and twice with dielectric-dependent PBE0, 6 runs (105 atoms): 253 to 497 s each on 16 vCPUs (AMD EPYC).", "melt and quench of the film with PET-MAD, 16 runs (137 atoms): 1,564 to 3,142 s each on 4 vCPUs (AMD EPYC).", "relaxation of the sheet on the film with PET-MAD and D3, 16 runs (173 atoms): 366 to 597 s each on 4 vCPUs (AMD EPYC, Intel Xeon).", "r²SCAN+rVV10 relaxation of the stack in our DFT code, 16 runs (173 atoms): 78 to 291 s each on 16 vCPUs (AMD EPYC, Intel Xeon)."]}